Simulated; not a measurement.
{"formula": "NiMoO4", "space_group": "C2/m", "property": "vacancy", "of": {"defect": "Ni vacancy", "site": ["Ni", "4g", 0, 0.1856, 0], "charge": 0}, "method": {"name": "r²SCAN+U (U = 2.4 eV on Ni and 2.7 eV on Mo) supercell, relaxed in a fixed cell", "program": "dft", "known_error": ""}, "notes": ["It is in a ferromagnetic supercell of 120 atoms that repeats every 11.4 Å.", "With a U, the energy of elemental Ni has a shift that is fitted to measured formation enthalpies.", "In the compound the chemical potential of Ni is at most its element's, and wherever it is lower, the vacancy costs less by as much.", "Only the neutral defect was calculated, though in a crystal with a gap a charged one may cost less.", "An element's sites are numbered in the order in which the structure lists them.", "The remaining notes are on the crystal's structure and ground state.", "In our tests on oxides of divalent Mn or Ni, the gap in r²SCAN with a U was mostly too narrow, by up to 1.8 eV.", "r²SCAN+U can choose the wrong magnetic order, or give one to a crystal that really has none."], "caution": "The crystal's structure or ground state is in some doubt; see the notes after the results.", "structure": {"cell": {"a": 9.611, "b": 8.794, "c": 7.649, "beta": 114.04}, "sites": [["Ni", "4g", 0, 0.1856, 0], ["Ni", "4i", 0.1852, 0, 0.3426], ["Mo", "4h", 0, 0.2188, 0.5], ["Mo", "4i", 0.2194, 0, 0.8619], ["O", "4i", 0.1504, 0, 0.0604], ["O", "4i", 0.1529, 0, 0.5888], ["O", "8j", 0.0012, 0.1514, 0.7368], ["O", "8j", 0.1559, 0.3381, 0.5793], ["O", "8j", 0.1612, 0.3443, 0.0783]], "relaxed_in": "r²SCAN+U (U = 2.4 eV on Ni and 2.7 eV on Mo)", "starting_structure": "a calculated one from the Materials Project"}, "values": {"formation_energy_with_its_atom_put_in_its_element_eV": 5.4, "element_as": "Ni's fitted energy", "change_of_net_moment_muB": -4.0}, "ground_state": {"method": "r²SCAN+U", "program": "dft", "energy_above_hull_meV_per_atom": 0, "magnetic_order": "ferromagnetic", "kind_of_order_is_decided_in_this_method": false}, "notes_on_the_results": {"notes": ["Of the sites that DFT relaxed, the cheapest is Ni1.", "Relaxing moves the nearest atoms: 6 O by 0.02 to 0.22 Å outwards.", "The crystal's gap in r²SCAN+U is 3.13 eV, and the vacancy leaves 1.0 empty states in it, about 0.6 eV above the valence band, and 3.0 empty states in it, about 2.5 eV above the valence band, and 1.0 empty states about 0.3 eV above the valence band. Further empty levels lie down to about 0.2 eV under the conduction band.", "If Ni's charge in the crystal is +2, as was assumed, its vacancy leaves two holes. A U can hold them on single atoms, so relaxations were started with them on chosen atoms, and with none chosen. In the lowest, they go partly to 1 Ni at 3.3 Å and 1 Ni at 5.5 Å from the empty site. The moment within those atoms' spheres is 1.1 to 1.2 μB, against 1.7 in the crystal. Of the three starts, one ended in that state. The start on 2 Ni at 3.0 Å ended with them partly on 1 Ni at 3.3 Å, 0.02 eV higher. The start on 1 Ni at 3.0 Å and 1 Ni at 4.9 Å ended with them partly on 1 Ni at 3.3 Å, 0.02 eV higher. No start put a lone hole on a single anion. Other placements may be lower.", "A learned potential (PET-OMat) gave DFT its first guesses, and found no other low minimum by pushing the atoms around this vacancy. Two further starting structures for DFT, on one of the sites, had a new bond between two of the vacancy's anions. Those gave no clearly lower form. Also relaxed: Ni2, 0.01 eV higher (its largest move is O's 0.19 Å); Ni1 from a starting structure with bonded anions, 0.59 eV higher (its largest move is O's 0.58 Å and its shortest new contact is O–O at 1.49 Å); Ni1 from a starting structure with bonded anions, 1.38 eV higher (its largest move is O's 0.96 Å and its shortest new contact is O–O at 1.48 Å).", "The remaining notes are on the crystal's structure and ground state.", "The magnetic order is undecided, since the lowest states are too close to rank with confidence.", "The gap depends on the order: in r²SCAN+U and on the same k-points, another state, with opposed spins and no net moment, has a gap that is 0.14 eV wider."]}, "run_times": {"this_property": ["The learned potential PET-OMat, relaxations of a supercell with a vacancy (119 atoms, 2 defect positions): 2.1 min on 16 vCPUs (AMD EPYC).", "r²SCAN+U relaxation in a fixed cell, 14 runs (8 k-points, spin-polarised): from 4.3 min (119 atoms, 8 steps) to 22 min (119 atoms, 27 steps) on 16 vCPUs, summing to 2.0 h.", "r²SCAN+U single point, 4 runs (spin-polarised): from 14 s (24 atoms, 40 k-points) to 5.2 min (119 atoms, 18 k-points) on 16 vCPUs, summing to 10 min.", "Together these used 35 vCPU-hours.", "Its runs, timed or not, include those on the perfect crystal, but not any shared ones behind its element's energy."]}}